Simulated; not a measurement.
{"formula": "LaAgTe2", "space_group": "Amm2", "property": "spin–orbit splittings at the band edges", "method": {"name": "r²SCAN with spin–orbit coupling", "program": "dft", "known_error": "In our tests on 11 semiconductors with no atom heavier than tellurium, r²SCAN's split-off energies were typically 5% under the measured ones (in Carrier and Wei, arXiv:cond-mat/0403409), while its gaps are usually too narrow, and its spin splittings have had only one test against measurement (Sakano et al., arXiv:1205.3005)."}, "notes": ["The bands, and so the gap, were made self-consistent with spin–orbit coupling, with no atom moved.", "Coordinates of k are in the reciprocal axes of the conventional cell.", "The remaining notes are on the crystal's structure and ground state.", "r²SCAN+rVV10 puts Cu's and Ag's filled d levels too high, so such a compound's gap is typically 0.6 to 1.1 eV too narrow, and can close."], "structure": {"cell": {"a": 4.861, "b": 4.272, "c": 12.321}, "sites": [["Ag", "2a", 0, 0, 0], ["La", "2b", 0.5, 0, 0.2102], ["Te", "2a", 0, 0, 0.6547], ["Te", "2b", 0.5, 0, 0.9035]], "relaxed_in": "r²SCAN+rVV10", "starting_structure": "a calculated one from the Alexandria database"}, "values": {"r²SCAN_gap_without_the_coupling_eV": 0.39, "r²SCAN_gap_with_the_coupling_eV": 0.36, "valence_top_at": "near k = (0.49, 0.11, 1)", "conduction_bottom_at": "zone-boundary point k = (0, 0, 1)", "valence_spin_splitting_meV": 42, "conduction_spin_splitting_meV": 0, "conduction_spin_splitting_coefficient_α_eV_Å": 0.2}, "ground_state": {"method": "r²SCAN+rVV10", "program": "dft", "energy_above_hull_meV_per_atom": 109, "magnetic_order": "none"}, "notes_on_the_results": {"notes": ["Without the coupling, neither edge is a threefold level that lies clear of the other bands, so no split-off energy is given.", "Spins at the valence edge: the band's two branches lie 42 meV apart. The edge lies 0.157 Å⁻¹ from the zone-boundary point k = (0.5, 0, 1), where time reversal makes them meet, and 25 meV higher than the band there. The mean of the two branches is higher at the edge too, and without the coupling the edge already lies 0.16 Å⁻¹ from that point. So it has been moved by something besides the splitting, and no linear coefficient describes it. Close to that point the band's branches part by 2αk, with α of 0.18 eV Å along [0 1 0], 0.08 along [1 0 0], and next to nothing at right angles to both, which doesn't count as the edge's.", "Spins at the conduction edge: the band's two branches lie within 1 meV of each other. Near the zone-boundary point k = (0, 0, 1) they part by 2αk, with a linear coefficient α of 0.20 eV Å along [0 1 0], 0.11 along [1 0 0], and next to nothing at right angles to both. The spins turn the opposite way to k as k goes round the point, in Dresselhaus's pattern. Their component along any one axis makes up at most 78% of their squared length, with each direction of k weighted by its splitting squared. Rashba's pattern makes up 9% of the spins' squared length, with the same weights.", "The remaining notes are on the crystal's structure and ground state.", "Another structure of this formula, one from Alexandria in space group P2_1/c, lies 103 meV per atom below the crystal."]}, "run_times": {"this_property": ["r²SCAN single point, 2 runs (4 atoms): 8 s (72 k-points) and 14 s (270 k-points) on 4 vCPUs (Intel Xeon).", "r²SCAN single point with band energies, 2 runs (4 atoms, 200 k-points): 12 s (bands at 11 k-points) and 26 s (bands at 169 k-points) on 4 vCPUs (Intel Xeon).", "r²SCAN+SOC single point with band energies (4 atoms, 144 k-points, with a search for the band edges over many further k-points): 18 s on 16 vCPUs (Intel Xeon).", "Together these used 8.8 vCPU-minutes."]}}